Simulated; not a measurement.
{"formula": "In", "space_group": "I4/mmm", "property": "sound speeds, the Debye temperature, and rough estimates of the thermal conductivity", "method": {"name": "Christoffel's equation for sound, starting from the crystal as relaxed in LDA", "program": "dft", "run_in": "LDA", "by_quantity": ["Debye temperature, longitudinal speed of sound, transverse speed of sound: LDA, from the elastic constants"], "in_general": "The elastic constants, from strained cells in the ground state's own method, give the speeds and the Debye temperature. Cahill's model gives the conductivity of a glass, and Slack's formula a rough one for the crystal, with no scattering calculated and the anharmonicity guessed from Poisson's ratio. In our test on 51 measured crystals, with r²SCAN's elastic constants, Slack's was typically off by a factor of 2.6, either way. The ground state's own program gives the stresses. Our own scripts fit the elastic constants to them, and apply the published formulas."}, "structure": {"cell": {"a": 3.165, "c": 4.908}, "sites": [["In", "2a", 0, 0, 0]], "relaxed_in": "LDA", "starting_structure": "a measured one from the Crystallography Open Database"}, "values": {"longitudinal_sound_speed_of_a_polycrystal_in_km/s": 2.79, "shear_sound_speed_of_a_polycrystal_in_km/s": 0.99, "Debye_mean_of_the_sound_speeds_in_km/s": 1.1, "highest_sound_speed_in_any_direction_in_km/s": 2.99, "lowest_sound_speed_in_any_direction_in_km/s": 0.83, "acoustic_impedance_of_a_polycrystal_in_MRayl": 21.7, "Debye_temperature_from_the_elastic_constants_in_K": 113, "least_lattice_thermal_conductivity_at_300_K_by_Cahill's_model_in_W/(m_K)": 0.31, "lattice_thermal_conductivity_at_300_K_by_Slack's_formula_in_W/(m_K)": null}, "notes_on_the_results": {"notes": ["Sound, from the elastic constants by the DFT code's LDA: in a polycrystal 2.79 km/s lengthwise and 0.99 in shear, from a bulk modulus of 50.3 GPa, a shear modulus of 7.6 GPa and a density of 7.76 g/cm³. Its acoustic impedance is 21.7 MRayl.", "The three waves' speeds in km/s are 2.99, 0.97 and 0.90 along a; 2.69, 0.90 and 0.90 along c. Over all directions they range from 0.83 to 2.99.", "Debye temperature: 113 K, from a mean speed of 1.10 km/s, which is over the single crystal's directions and weights the slowest waves most.", "Cahill's model gives 0.31 W/(m K) at 300 K for the conductivity that its lattice would have as a glass, which is roughly the least that it could have.", "In LDA it is a metal, whose electrons carry and scatter heat, so Slack's estimate is left out."]}, "run_times": {"this_calculation": ["LDA relaxation in a fixed cell for the elastic constants, 2 runs (1 atom, 26×26×26 k-mesh, 1 step): 5 to 13 s each on 16 vCPUs (Intel Xeon).", "LDA relaxation in a fixed cell for the elastic constants, 2 runs (1 atom, 26×26×26 k-mesh, 1 step): 22 to 25 s each on 4 vCPUs (Intel Xeon).", "Together these used 7.9 vCPU-minutes."]}}